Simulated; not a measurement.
{"formula": "Cs4TeO5", "space_group": "I4", "property": "relaxed structure and formation energy", "method": {"name": "r²SCAN", "program": "dft", "known_error": "On oxides and halides in our tests, it missed measured formation enthalpies by 0.07 eV per atom and volumes by 1% on average. Its competing phases and elements may have used any of our builds. Put on one zero, their energies agreed within 0.13 meV per atom in nine of ten, but about one magnetic run in fifty ended in another state."}, "notes": ["A learned potential took the relaxation's first steps, and DFT finished it. No distortion of lower symmetry was looked for, except any that an order of spins or orbitals brings, so the crystal may be unstable against one.", "The values with spin–orbit coupling rest on a further run, with no atom moved. All the others leave it out.", "The hull is built from a list of measured and predicted phases of these elements, in the same method. Most of those were relaxed by a learned potential and then loosely by DFT, which in a few left the potential's cell as it was.", "A label such as O1 counts that element's sites, in the structure's order.", "The formation energy is relative to bcc Cs, trigonal Te and O₂ molecules.", "The gap in r²SCAN is typically 20 to 30% too narrow, by our tests."], "structure": {"cell": {"a": 8.844, "c": 6.099}, "sites": [["Cs", "8c", 0.0978, 0.2992, 0], ["Te", "2a", 0, 0, 0.4675], ["O", "2a", 0, 0, 0.1624], ["O", "8c", 0.0703, 0.2012, 0.5273]], "relaxed_in": "r²SCAN", "before_relaxation": {"source": "a calculated one from the Open Quantum Materials Database", "space_group": "I4", "cell": {"a": 8.782, "c": 6.091}, "sites": [["Cs", "8c", 0.0955, 0.2998, 0], ["Te", "2a", 0, 0, 0.4697], ["O", "2a", 0, 0, 0.161], ["O", "8c", 0.0716, 0.2051, 0.5297]]}}, "values": {"formation_energy_eV_per_atom": -1.536, "energy_above_hull_meV_per_atom": 0, "cohesive_energy_eV_per_atom": 3.46, "band_gap_eV": 2.44, "gap_is_direct": true, "least_direct_gap_eV": 2.44, "density_g_per_cm3": 5.15, "volume_Å3_per_atom": 23.85, "magnetic_order": "none", "formation_energy_with_spin_orbit_eV_per_atom": -1.53, "band_gap_with_spin_orbit_eV": 2.44, "least_direct_gap_with_spin_orbit_eV": 2.44, "dimensions_of_bonding": 3, "is_polar": true, "nearest_neighbours_Å": {"Te–O": 1.86, "Cs–O": 2.94}, "neighbours": {"Cs": "6 O at 2.94 to 3.70 Å [3 more O at 4.40 to 4.48 Å]", "Te": "5 O (1 at 1.86 and 4 at 1.92 Å) [TeO₅ square pyramid]", "O1": "1 Te at 1.86 Å and 4 Cs at 2.95 Å", "O2": "1 Te at 1.92 Å and 5 Cs at 2.94 to 3.70 Å"}, "shortest_distances_of_other_pairs_Å": {"Cs–Cs": 3.94, "Cs–Te": 3.98}, "lowest_mixture_of_other_formulas": [{"formula": "Cs6TeO6", "space_group": "R-3", "share_of_atoms": 0.65, "formation_energy_eV_per_atom": -1.442, "structure_is_by_analogy": true}, {"formula": "Cs2TeO4", "space_group": "Pnma", "share_of_atoms": 0.35, "formation_energy_eV_per_atom": -1.53, "structure_is_from": "the Materials Project"}], "energy_above_that_mixture_meV_per_atom": -63}, "notes_on_the_results": {"notes": ["An estimate puts this formula's other structure higher. It rests on a stored DFT result in the DFT code's r²SCAN+rVV10, shifted by a fit to the scale of the DFT code's r²SCAN. Only the shift depends on a structure that a learned potential relaxed. The nearest is in space group P-1, and is estimated to lie about 40 meV per atom higher.", "The relaxed crystal is itself among the listed phases, one from OQMD.", "No moments survive from a start with parallel spins.", "The band gap is direct, at Γ."]}, "run_times": {"relaxation_and_ground_state": ["The learned potential PET-MAD, first guess at the structure, which DFT may not use (10 atoms): 8 s on 4 vCPUs (AMD EPYC).", "r²SCAN single point, 2 runs (10 atoms): 12 s (45 k-points, spin-polarised) and 23 s (192 k-points) on 4 vCPUs.", "r²SCAN relaxation (10 atoms, 45 k-points, 6 steps): 8 s on 4 vCPUs (Intel Xeon 6975P-C).", "r²SCAN single point with band energies, 2 runs (10 atoms, 45 k-points): 8 s (bands at 42 k-points) and 8 s (bands at 3 k-points) on 4 vCPUs.", "r²SCAN single point (10 atoms, 32 k-points): 11 s on 4 vCPUs (Intel Xeon 6975P-C).", "r²SCAN+SOC single point with band energies (10 atoms, 32 k-points, bands at 7 k-points): 25 s on 4 vCPUs (Intel Xeon 6975P-C).", "Together these used 6.9 vCPU-minutes."]}}